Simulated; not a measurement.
{"formula": "AcMg2Pt", "space_group": "Cmcm", "property": "orbital make-up of the electronic states", "method": {"name": "r²SCAN, with Löwdin's projections of the states", "program": "our DFT code", "known_error": "In our tests on 61 crystals, our DFT code and VASP agreed within 0.05 eV on a centre and 1 point on a share nine times in ten, but another choice of orbitals often changes a share by 10 to 60% of itself, and typically moves a centre by 0.1 eV, or by 0.3 for an early metal's d and 0.7 for a metal's p."}, "notes": ["Our DFT code projects the states on free atoms' orbitals, made orthogonal by Löwdin's method, and our own script averages over energy, so counts and shares are approximate.", "A shell's centre is the mean energy of the middle 80% of its filled states, over all its element's atoms, and its marks are the means around their 10% and 90% points. Its count includes its share of the bonds, so a formally empty shell has one too.", "Energies are from the Fermi level, and states are counted down to −12 eV, or −17 for Ac 6d. A shell may have gaps between its marks, so its centre is a mean and needn't be a level. Weight in a distant band can pull a mark far out, and the centre too.", "Densities of states are of both spins, and are converged to about 5%, except beside narrow peaks and in dips. Those at the Fermi level are averaged over about 0.1 eV, so beside a steep edge they take in its tail.", "The rest of the states lies in shells that aren't named, such as most elements' outer s, or in no orbital, as between the atoms. Most metals' empty p shells aren't projected on, so their neighbours' counts and shares take in part of that weight.", "The d shell of Ac is wide enough to take in part of the neighbours' states, so its weight in the filled states and at the Fermi level can be too high.", "The f shell of Ac is empty in the free atom, so its count is mixed in from other states, and its weight in the filled states and at the Fermi level depends much on the projection.", "These states are calculated without spin–orbit coupling, which would split Pt 5d."], "values": {"filled_shells": {"Ac 6d": {"electrons_per_atom": 2.8, "centre_eV": -2.19, "lower_mark_eV": -4.6, "upper_mark_eV": -0.3}, "Ac 5f": {"electrons_per_atom": 0.5, "centre_eV": -2.05, "lower_mark_eV": -4.2, "upper_mark_eV": -0.3}, "Pt 5d": {"electrons_per_atom": 9.2, "centre_eV": -3.44, "lower_mark_eV": -4.0, "upper_mark_eV": -2.5}}, "states_at_the_fermi_level_per_eV_per_atom": 0.47, "mean_states_per_eV_per_atom_in_ranges_from_the_fermi_level": {"−1.5 to 0 eV": 0.47, "−0.3 to 0 eV": 0.46, "0 to 0.3 eV": 0.49, "0 to 1.5 eV": 0.54}, "shares_at_the_fermi_level_percent": {"Ac 6d": 46, "Ac 5f": 10, "Pt 5d": 7, "the rest": 38}, "states_at_the_fermi_level_per_eV_per_atom_of_its_element": {"Ac 6d": 0.86, "Ac 5f": 0.18, "Pt 5d": 0.13}}, "structure": {"cell": {"a": 4.36, "b": 10.931, "c": 8.368}, "sites": [["Ac", "4c", 0, 0.0567, 0.25], ["Mg", "8f", 0, 0.3366, 0.0573], ["Pt", "4c", 0, 0.7734, 0.25]], "relaxed_in": "r²SCAN", "starting_structure": "a calculated one from the Open Quantum Materials Database"}, "ground_state": {"method": "r²SCAN", "program": "our DFT code", "energy_above_hull_meV_per_atom": 0, "magnetic_order": "none"}, "notes_on_the_results": {"notes": ["Within 1.5 eV of the Fermi level the density of states, per eV and atom and averaged over about 0.1 eV, is highest (0.77) at +0.95 eV. It stays above half of that from −1.23 to +1.18 eV. Within 1.5 eV of the Fermi level it is lowest (0.28) at +1.25 eV."]}, "run_times": {"this_property": ["Our DFT code, r²SCAN single point with density of states (8 atoms, 405 k-points, 2,048-point k-mesh for the density of states): 36 s on 16 vCPUs (Intel Xeon)."]}}